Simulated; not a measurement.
{"formula": "CaMg6MnO8", "space_group": "P4/mmm", "property": "orbital make-up of the electronic states", "method": {"name": "r²SCAN+U (U = 1.7 eV on Mn), with Löwdin's projections of the states", "program": "our DFT code", "known_error": "In our tests on eleven compounds of Cr to Ni, VASP's U, which acts on other orbitals than our DFT code's, gave the d states 1 to 9 points more of the valence edge, in one made the lowest empty state another band's, and moved the d states' centre up by up to 0.4 eV and the anion's p down by up to 0.6 in the five where those were compared, while another choice of orbitals often changes a share by 10 to 60% of itself."}, "notes": ["Our DFT code projects the states on free atoms' orbitals, made orthogonal by Löwdin's method, and our own script averages over energy, so counts and shares are approximate.", "A shell's centre is the mean energy of the middle 80% of its filled states, over all its element's atoms, and its marks are the means around their 10% and 90% points. Its count includes its share of the bonds, so a formally empty shell has one too.", "What a shell has below the lowest energy that is counted, as in the 2s bands of N, O and F, is left out, so its count can be short.", "Energies are from the valence-band top, and states are counted down to −12 eV. A shell may have gaps between its marks, so its centre is a mean and needn't be a level. Weight in a distant band can pull a mark far out, and the centre too.", "The U lowers the filled states of the shell that it acts on and raises the empty ones, so these figures depend on its size.", "The shares of the highest filled and the lowest empty state are means over any states that are degenerate with them. Those within 0.3 eV can differ, since a flatter band nearby can outweigh that state.", "The empty d shell of Ca is projected on for the shares, and not for the counts.", "The d shell of Ca is wide enough to take in part of the neighbours' states, so its weight in the filled states can be too high.", "The remaining notes are on the crystal's structure and ground state.", "In our tests on oxides of divalent Mn or Ni, the gap in r²SCAN with a U was mostly too narrow, by up to 1.8 eV.", "r²SCAN+U can choose the wrong magnetic order, or give one to a crystal that really has none."], "caution": "Some of these results are doubtful; see the notes after them.", "structure": {"cell": {"a": 4.349, "c": 8.632}, "sites": [["Ca", "1a", 0, 0, 0], ["Mg", "1b", 0, 0, 0.5], ["Mg", "1d", 0.5, 0.5, 0.5], ["Mg", "4i", 0, 0.5, 0.2593], ["Mn", "1c", 0.5, 0.5, 0], ["O", "2e", 0, 0.5, 0.5], ["O", "2f", 0, 0.5, 0], ["O", "2g", 0, 0, 0.265], ["O", "2h", 0.5, 0.5, 0.2591]], "relaxed_in": "r²SCAN+U (U = 1.7 eV on Mn)", "starting_structure": "a calculated one from the Materials Project"}, "values": {"filled_shells": {"Mn 3d": {"electrons_per_atom": 5.2, "centre_eV": -2.51, "lower_mark_eV": -4.9, "upper_mark_eV": -0.2}, "O 2p": {"electrons_per_atom": 5.5, "centre_eV": -3.45, "lower_mark_eV": -5.3, "upper_mark_eV": -2.1}}, "shares_within_0.3_eV_of_the_valence_band_top_percent": {"Mn 3d": 55, "O 2p": 41, "the rest": 4}, "shares_within_0.3_eV_of_the_conduction_band_bottom_percent": {"O 2p": 3, "the rest": 96}, "shares_of_the_highest_filled_state_percent": {"Mn 3d": 52, "O 2p": 45, "the rest": 4}, "shares_of_the_lowest_empty_state_percent": {"the rest": 100}}, "ground_state": {"method": "r²SCAN+U", "program": "our DFT code", "energy_above_hull_meV_per_atom": 75, "magnetic_order": "antiferromagnetic"}, "notes_on_the_results": {"notes": ["The rest of the states lies in shells that aren't named, such as most elements' outer s, or in no orbital, as between the atoms. At the conduction-band bottom it is so large that the named shells are a poor description. Most metals' empty p shells aren't projected on, so their neighbours' counts and shares take in part of that weight.", "The remaining notes are on the crystal's structure and ground state.", "Learned potentials relaxed some other structures of this formula and put them higher, and DFT didn't calculate them, so one may still be lower."]}, "run_times": {"this_property": ["Our DFT code, r²SCAN+U single point with density of states, 2 runs (32 atoms, 48 k-points, 567-point k-mesh for the density of states, spin-polarised): 45 to 51 s each on 16 vCPUs (AMD EPYC).", "Of these, the runs added for the analysis of the shells (methods run: r²SCAN+U) used 12 vCPU-minutes.", "Of these, the runs added for the analysis of the band edges (methods run: r²SCAN+U) used 14 vCPU-minutes.", "A calculation may also rest on runs that weren't added for it."]}}